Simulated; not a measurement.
{"title": "Sn in place of Si, by its depth in H-covered 3C-SiC(001)-2×1", "sort": "surface segregation", "process": "epitaxy on 3C-SiC from the vapour, or its doping, pretreatment or contamination", "equation": "Sn (deep) + Si (shallow) → Sn (shallow) + Si (deep)", "surface": "H-covered 3C-SiC(001)-2×1: rows of dimers, eight to a cell, on the face that ends in Si. Each dangling bond bears H.", "series": [{"series": "surface segregation, as the dopant changes (its sublattice: Si sites; crystal: 3C-SiC; face: (001)-2×1; cover: H)", "what_changes": "the dopant", "here": "Sn"}], "method": {"slab": "The slab has 14 atomic layers, and was built at the bulk's r²SCAN+rVV10 lattice constants. Its lowest two layers are held, as is the underside's ending of H on dimers. The top's reconstruction and cover were chosen, and weren't tested against others. The dopant was relaxed from the lattice's sites. No other form, such as an interstitial, was searched for. For this record DFT relaxed all but the 48 held atoms of the slab's 256 (SnSi₁₁₁C₁₁₂H₃₂), in a periodic cell of 12.31 by 12.31 Å at 90° (1.52 nm²) that is 30 Å high.", "dft": "Plane-wave PAW DFT in our DFT code, with a cutoff of 510 eV (around which the plane waves fade out), a 2×2 mesh of k-points shifted from Γ by 0.5 and 0.5 of a step, Gaussian smearing of 0.02 eV and a dipole correction. Structures were converged on r²SCAN+rVV10's own forces, to 0.03 eV/Å unless a doubt says otherwise, by our optimiser, in which a learned potential only chooses the next point. Each energy is then a single point with a search for lower electronic states, magnetic ones included. The values in HSE06-D3(BJ), rev-vdW-DF2, RPBE and ωB97M-V are such single points on r²SCAN+rVV10's structures, and not those methods' own minima or saddles. RPBE has no dispersion term, so can put a state that dispersion binds, as it does a large adsorbed molecule, far too high.", "search": "Each slab was relaxed by DFT from the built lattice, with no search for rebuilt forms, so a lower form may exist."}, "known_errors": ["This sort of step missed our check against measurements. Against 6 measured segregation enthalpies on Si(001) and Ge(001), r²SCAN+rVV10 was off by 0.29 eV on average (53% of their mean size), and too low in 4. On the same structures the error was 0.30 eV (53%) in HSE06-D3(BJ), 0.26 eV (47%) in rev-vdW-DF2, 0.28 eV (51%) in RPBE. Of 9 differences over 0.3 eV between those cases, r²SCAN+rVV10 had the right sign in 8, and was off by 0.39 eV (72%) on average. The references are all one laboratory's, from growth that may not have reached equilibrium, and no compound was checked.", "On our structures, mostly of non-metals, VASP's single points repeated 133 of r²SCAN+rVV10's barriers to 0.008 eV on average (1% of their mean size), and 159 reaction energies to 0.012 eV (1%). A finer k-mesh moved such values by under 0.01 eV on average (under 1%), and by 0.17 eV at most.", "Segregation energies can depend more on the k-mesh than that average, where the dopant gives a carrier. A dopant can also give its carrier to the surface's own states, and its energy then needn't have levelled off by the deep reference's layer.", "Energies are electronic ones, extrapolated to no smearing, with no zero-point, thermal or entropy terms and no spin–orbit coupling. They hold for this slab and coverage, and the slab's size wasn't varied for this case."], "values": [{"quantity": "segregation energy to the top atomic layer", "definition": "The neutral slab's energy with the Sn atom there, less that with it in the ninth atomic layer, so it's negative where the shallower site is favoured. There is one Sn atom to 152 Å² of the face, so neither state is the dilute bulk's. In a covered site the Sn atom starts bonded to that site's H.", "eV": {"r²SCAN+rVV10": -1.42, "HSE06-D3(BJ)": -1.36, "rev-vdW-DF2": -1.42, "RPBE": -1.4, "ωB97M-V": -1.45}, "agreement": "The slab's 4 methods with dispersion agree on the sign, and span 0.09 eV, or 6% of r²SCAN+rVV10's value. RPBE, without dispersion, has the same sign as r²SCAN+rVV10."}, {"quantity": "segregation energy to the third atomic layer (between the dimer rows)", "definition": "As for the value before, at this site.", "eV": {"r²SCAN+rVV10": -0.2, "HSE06-D3(BJ)": -0.19, "rev-vdW-DF2": -0.18, "RPBE": -0.17, "ωB97M-V": -0.2}, "agreement": "The slab's 4 methods with dispersion agree on the sign, and span 0.02 eV, or 10% of r²SCAN+rVV10's value. RPBE, without dispersion, has the same sign as r²SCAN+rVV10."}, {"quantity": "segregation energy to the third atomic layer (under a dimer row)", "definition": "As for the value before, at this site.", "eV": {"r²SCAN+rVV10": -0.03, "HSE06-D3(BJ)": 0.02, "rev-vdW-DF2": -0.03, "RPBE": -0.04, "ωB97M-V": 0.0}, "agreement": "The slab's 4 methods with dispersion lie on both sides of zero, and span 0.05 eV."}], "states": {"about": "All of these are r²SCAN+rVV10's, unless a key names another method. An atom's number is its place in the cell, and a bonded neighbour is any atom within about 1.3 times the sum of the covalent radii, which at a saddle can be a mere contact. Bader's charges are left out where their basins were doubtful, and on a slab with covalent bonds between like atoms, where their signs can mislead. Löwdin's are on another scale, and are too positive by the electrons that their orbitals miss, as their mean shows. A slab's gap and edges are those of the whole thin slab at its k-points, surface states and underside included, so they aren't the material's own. Those points omit Γ, so they can overstate even the slab's gap, and serve only to compare states. The dipole is the whole cell's, and is positive where its positive end is on top.", "each": [{"state": "Sn in the top atomic layer", "formula": "SnSi₁₁₁C₁₁₂H₃₂", "forms_relaxed_by_dft": 1, "bonded_neighbours_Å": {"Sn11": "H255 1.70, C23 2.17, C27 2.17, Si12 2.56, Si7 3.15, Si15 3.15, Si39 3.17, Si43 3.17"}, "loewdin_charges_e": {"Sn11": 0.67, "mean of all atoms": 0.04}, "gap_eV": {"r²SCAN+rVV10": 1.81, "HSE06-D3(BJ)": 2.41}, "band_edges_from_the_vacuum_eV": {"r²SCAN+rVV10": {"highest_filled": -5.08, "lowest_empty": -3.26}, "HSE06-D3(BJ)": {"highest_filled": -5.45, "lowest_empty": -3.04}}, "dipole_e_Å": -0.95, "positions_Å": "Si7 6.50 3.02 20.94; Sn11 6.50 6.16 21.31; Si12 9.04 6.16 20.98; Si15 6.50 9.29 20.94; C23 6.16 4.53 19.92; C27 6.16 7.78 19.92; Si39 7.68 4.62 18.80; Si43 7.68 7.69 18.80; H255 5.57 6.16 22.73"}, {"state": "Sn in the third atomic layer (between the dimer rows)", "formula": "SnSi₁₁₁C₁₁₂H₃₂", "forms_relaxed_by_dft": 1, "bonded_neighbours_Å": {"Sn38": "C23 2.08, C22 2.08, C54 2.11, C58 2.11, 8 Si at 3.11 to 3.19"}, "loewdin_charges_e": {"Sn38": 1.09, "mean of all atoms": 0.04}, "gap_eV": {"r²SCAN+rVV10": 1.81, "HSE06-D3(BJ)": 2.41}, "band_edges_from_the_vacuum_eV": {"r²SCAN+rVV10": {"highest_filled": -5.14, "lowest_empty": -3.33}, "HSE06-D3(BJ)": {"highest_filled": -5.52, "lowest_empty": -3.1}}, "dipole_e_Å": -1.01, "positions_Å": "C22 2.88 4.62 20.10; C23 6.35 4.62 20.10; Si34 4.62 1.50 18.89; Si37 1.50 4.62 18.83; Sn38 4.62 4.62 18.96; Si39 7.74 4.62 18.83; Si42 4.62 7.73 18.89; C54 4.62 2.93 17.68; C58 4.62 6.30 17.68; Si70 3.08 3.06 16.64; Si71 6.16 3.06 16.64; Si74 3.08 6.18 16.64; Si75 6.16 6.18 16.64"}, {"state": "Sn in the third atomic layer (under a dimer row)", "formula": "SnSi₁₁₁C₁₁₂H₃₂", "forms_relaxed_by_dft": 1, "bonded_neighbours_Å": {"Sn39": "C55 2.08, C59 2.08, C24 2.14, C23 2.14, 12 Si at 2.98 to 3.13"}, "loewdin_charges_e": {"Sn39": 1.08, "mean of all atoms": 0.04}, "gap_eV": {"r²SCAN+rVV10": 1.81, "HSE06-D3(BJ)": 2.41}, "band_edges_from_the_vacuum_eV": {"r²SCAN+rVV10": {"highest_filled": -5.17, "lowest_empty": -3.36}, "HSE06-D3(BJ)": {"highest_filled": -5.55, "lowest_empty": -3.14}}, "dipole_e_Å": -1.03, "positions_Å": "Si7 6.48 3.03 21.06; Si8 8.91 3.03 21.06; Si11 6.48 6.20 21.06; Si12 8.91 6.20 21.06; C23 6.00 4.62 20.16; C24 9.39 4.62 20.16; Si35 7.69 1.50 18.79; Si38 4.59 4.62 18.93; Sn39 7.69 4.62 18.85; Si40 10.80 4.62 18.93; Si43 7.69 7.74 18.79; C55 7.69 2.93 17.63; C59 7.69 6.31 17.63; Si71 6.13 3.05 16.64; Si72 9.26 3.05 16.64; Si75 6.13 6.18 16.64; Si76 9.26 6.18 16.64"}, {"state": "Sn in the ninth atomic layer", "formula": "SnSi₁₁₁C₁₁₂H₃₂", "forms_relaxed_by_dft": 1, "bonded_neighbours_Å": {"Sn139": "C122 2.08, C151 2.09, C155 2.09, C123 2.09, 12 Si at 3.08 to 3.16"}, "loewdin_charges_e": {"Sn139": 1.09, "mean of all atoms": 0.04}, "gap_eV": {"r²SCAN+rVV10": 1.81, "HSE06-D3(BJ)": 2.41}, "band_edges_from_the_vacuum_eV": {"r²SCAN+rVV10": {"highest_filled": -5.16, "lowest_empty": -3.34}, "HSE06-D3(BJ)": {"highest_filled": -5.53, "lowest_empty": -3.12}}, "dipole_e_Å": -1.02, "positions_Å": "Si102 4.59 4.60 14.54; Si103 7.73 4.60 14.53; Si106 4.59 7.71 14.54; Si107 7.73 7.71 14.53; C122 4.45 6.16 13.54; C123 7.86 6.16 13.51; Si135 6.13 3.04 12.31; Si138 3.05 6.16 12.33; Sn139 6.14 6.16 12.32; Si140 9.30 6.16 12.33; Si143 6.13 9.27 12.31; C151 6.12 4.46 11.11; C155 6.12 7.86 11.11; Si166 4.60 4.59 10.08; Si167 7.71 4.59 10.14; Si170 4.60 7.72 10.08; Si171 7.71 7.72 10.14"}]}, "run_times": ["r²SCAN+rVV10 relaxation in our DFT code, with the learned potential PET-MAD choosing the steps, 4 runs (256 atoms): 116 to 462 s each on 16 vCPUs (AMD EPYC, Intel Xeon).", "r²SCAN+rVV10 single point in our DFT code, with a search for lower electronic states, 4 runs (256 atoms): 230 to 851 s each on 16 vCPUs (AMD EPYC, Intel Xeon).", "rev-vdW-DF2 single point in our DFT code, with a search for lower electronic states, 4 runs (256 atoms): 153 to 276 s each on 16 vCPUs (AMD EPYC, Intel Xeon).", "RPBE single point in our DFT code, with a search for lower electronic states, 4 runs (256 atoms): 160 to 320 s each on 16 vCPUs (AMD EPYC, Intel Xeon, Intel Xeon Platinum 8488C).", "a run of our DFT code that needed more memory, 8 runs (256 atoms): 298 to 2,447 s each on 16 vCPUs (AMD EPYC, Intel Xeon).", "HSE06-D3(BJ) single point in our DFT code, with a search for lower electronic states, 3 runs (256 atoms): 525 to 1,179 s each on 32 vCPUs (AMD EPYC).", "ωB97M-V single point in our DFT code, with a search for lower electronic states, 4 runs (256 atoms): 124 to 141 s each on one H100.", "HSE06-D3(BJ) single point in our DFT code, with a search for lower electronic states (256 atoms): 30 s on one H100."]}